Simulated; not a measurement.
{"formula": "V5PdPt4", "space_group": "P4/mmm", "property": "altermagnetism and spin splitting", "method": {"name": "r²SCAN", "program": "dft", "known_error": "Its classing of a given order agreed with a second analysis for all 137 antiferromagnets in our tests, so it is as sure as the calculated order and structure."}, "notes": ["In the calculated order, spins are opposed in all of the V1–V1 pairs at 2.71 Å and in all of the V2–V2 pairs at 2.71 Å. An element's sites are numbered as they come in the structure. The real crystal's pattern can be another.", "The values leave out spin–orbit coupling.", "The remaining notes are on the crystal's structure and ground state.", "r²SCAN can give a metal moments that are too large, or that the real one lacks, and can choose the wrong order."], "structure": {"cell": {"a": 2.706, "c": 19.398}, "sites": [["V", "1a", 0, 0, 0], ["V", "2g", 0, 0, 0.1998], ["V", "2g", 0, 0, 0.3996], ["Pd", "1d", 0.5, 0.5, 0.5], ["Pt", "2h", 0.5, 0.5, 0.0999], ["Pt", "2h", 0.5, 0.5, 0.2999]], "relaxed_in": "r²SCAN", "starting_structure": "a calculated one from the Alexandria database"}, "values": {"is_altermagnet": false, "largest_spin_moment_within_a_sphere_μB": 1.22}, "ground_state": {"method": "r²SCAN", "program": "dft", "energy_above_hull_meV_per_atom": 52, "magnetic_order": "antiferromagnetic"}, "notes_on_the_results": {"notes": ["It isn't an altermagnet, since a translation takes one spin's atoms to the other's, which makes the two spins' bands the same at every k-point. None of the orders that were searched is one."]}}